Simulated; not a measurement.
{"formula": "Zn2TeF8", "space_group": "C2/m", "property": "lattice thermal conductivity", "of": {"temperature_K": 300}, "method": {"name": "harmonic phonons by finite displacements in r²SCAN", "program": "Our DFT code for the forces and phonopy 4.13 for the interpolation, with our own scripts for the force constants and sums", "known_error": "In our tests of r²SCAN, 11 of 136 crystals with a measured structure had an imaginary mode, and in 7 crystals whose lowest mode was at 20i to 73i cm⁻¹, VASP's lay within 9 cm⁻¹ of it."}, "notes": ["Wavevectors q are in the reciprocal axes of the conventional cell.", "The values leave out spin–orbit coupling.", "The remaining notes are on the crystal's structure and ground state.", "The gap of a halide in r²SCAN is typically 25 to 35% too narrow, by our tests."], "structure": {"cell": {"a": 9.653, "b": 7.119, "c": 4.197, "beta": 91.54}, "sites": [["Zn", "4i", 0.3835, 0, 0.7388], ["Te", "2a", 0, 0, 0], ["F", "4i", 0.1802, 0, 0.739], ["F", "4i", 0.4073, 0, 0.2459], ["F", "8j", 0.1016, 0.215, 0.2476]], "relaxed_in": "r²SCAN", "starting_structure": "a calculated one from the Alexandria database"}, "values": {"conductivity_W_per_m_K": null}, "ground_state": {"method": "r²SCAN", "program": "our DFT code", "energy_above_hull_meV_per_atom": 130, "magnetic_order": "none"}, "notes_on_the_results": {"notes": ["No conductivity was calculated, since the Boltzmann equation needs every phonon to be real.", "There are imaginary modes at 6 of the 6 wavevectors that were calculated. The lowest calculated mode is 194i cm⁻¹ at the zone-boundary point q = (1, 0, 0). It has 88% of its kinetic energy on F. F moves furthest. So the crystal would distort at 0 K, unless zero-point motion prevents it. Heat can make such a structure stable, which harmonic phonons can't show."]}, "run_times": {"this_property": ["Our DFT code, r²SCAN single point, 23 runs (11 atoms, 128 k-points): 20 to 46 s each on 4 vCPUs (Intel Xeon), summing to 12 min.", "Our DFT code, r²SCAN single point, 69 runs (22 atoms): from 6 s to 26 s (both of those: 64 k-points) on 16 vCPUs, summing to 15 min.", "Our DFT code, r²SCAN DFPT permittivity and Born charges with their ground state (11 atoms, 72 k-points, further k-points of its own for the field's response): 28 s on 16 vCPUs (Intel Xeon).", "phonopy, phonon spectrum and thermal properties from given force constants (11 atoms): 4 s on 4 vCPUs (AMD EPYC).", "phonopy, phonon density of states from given force constants (11 atoms): 3 s on 4 vCPUs (AMD EPYC).", "Together these used 4.9 vCPU-hours."]}}